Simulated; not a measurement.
{"step": "Rh(EtCp)(chd)* → Rh(chd)* + (EtCp)*", "covered_by": "(EtCp)*, 2 in the cell, or 1.1 a nm²", "abbreviations": {"EtCp": "ethylcyclopentadienyl, C7H9", "chd": "1,3-cyclohexadiene, C6H8"}, "face": "Rh(211)", "about": "Part of a network of reactions for the thermal atomic layer deposition of Rh on itself. The slab was cut from the crystal at rev-vdW-DF2's lattice (a = 3.811 Å), and is 8.4 Å thick, with its lowest 50% of atoms held. It has (111) terraces three atoms wide, between (100) steps. In rev-vdW-DF2's tests of this slab with Cl, CO and an adatom, a finer k-mesh than the energies' moved an energy of adsorption by up to 0.02 eV (1.3%), a wider cell (where the site was the same) by 0.006 eV (0.4%), and more held layers by 0.03 eV (1.7%), where the percentages are of those energies' mean size. The clean slab has no moment in rev-vdW-DF2, but r²SCAN+rVV10 has a magnetic state that is 2 meV an atom lower, which isn't used.", "method": "Plane-wave PAW DFT in our DFT code. rev-vdW-DF2 made the structures and vibrations, from starts that learned potentials proposed, and r²SCAN+rVV10, optB88-vdW and RPBE are single points on those structures. optB88-vdW is close kin to rev-vdW-DF2, so their agreement shows little. RPBE has no dispersion, so it binds large fragments too weakly, to the slab and to each other. A star marks what is adsorbed. Energies are electronic, with no zero-point energy unless they say so. PET-MAD ran with D3 dispersion. The slab is Rh120, with its lowest 60 atoms held, in a cell of 1.78 nm² by 27.5 Å, with a dipole correction. Its k-mesh is 2×2 shifted for structures and 2×2 shifted for energies, which are extrapolated from a Gaussian smearing of 0.2 eV. Each energy had a search for lower electronic states. rev-vdW-DF2's also tested for a magnet, and the other methods have spin only where it found one. In a bond or a structure the slab's atoms are marked (s) and the layer's (l), and z is from the slab's highest atom under the layer alone. Atoms count as bonded within 1.22 times the sum of their covalent radii plus 0.1 Å, and hollows of different stacking aren't told apart. Wavenumbers are with the slab held still, so by the reduced mass the stretch of a bond to one of its atoms is too low, by up to about half where that atom is much the lighter. The layer is held still too, so the stretch of a heavy atom's bond to one of its light atoms can be several times too low. The layer's copies are spectators, and whatever the equation names is added to them. Every structure has that same count, which stay whole on the slab but are arranged anew, and its energy is taken against the layer alone, as its own search arranged it, which needn't be the lowest way. What is added can squeeze the spectators into the rest of a small cell, which can cost more than on a wide face at this coverage. Only a metal atom that is added, bare or in a complex, may bond to spectators, and not if one of its ligands is their like. Any other bond to one counts as another species, and so as another step. Whether such a layer would form, or last at a process's temperature, isn't tested here. Each reactant and product is at its lowest found, in a cell of its own with the whole layer. But Rh(EtCp)(chd)* was sought by landing the free molecule, so a lower form may lie behind a barrier. A path may pass through such a form, and the values still count from the given one.", "the_layer_alone_in_rev-vdW-DF2": {"copies_by_their_bonds": {"C to 1 Rh (×5)": 2}}, "search": "The learned potential PET-MAD began 64 scans, tried tops in 96 further arrangements of the spectators, and refined the lowest. DFT tried 3 of its lowest paths, and a lower one may exist. Moves between sites, of the spectators too, are taken to be faster than the step.", "known_errors": ["Against 15 barriers of small molecules on Ru, Rh, Ir and NiAl, derived from measurements (three are those of functionals that match molecular beams, one of them RPBE), the mean absolute error was 0.41 eV (46% of the mean size) in rev-vdW-DF2, 0.50 (55%) in r²SCAN+rVV10, 0.35 (39%) in optB88-vdW and 0.16 (18%) in RPBE. On average rev-vdW-DF2 put the 7 from the gas 0.56 eV (77%) too low, the 5 splittings on the surface 0.29 eV (31%) too low and the 3 recombinations 0.28 eV (22%) too high. In rev-vdW-DF2, 29 differences between them of over 0.2 eV (0.87 on average) were 58% off, and 86% had the right sign. So rev-vdW-DF2 missed our pass mark (0.2 eV and 25%, with differences under 50% off and 85% right in sign). RPBE met it. Trends between faces are barely tested. No measured case had a halogen, a precursor or a large ligand, or was on Mo or a silicide.", "In all 26 whole reactions that were checked against tabulated enthalpies (of metal halides, carbonyls and RuO₄), all four methods put the way from the gaseous precursor to the film too far uphill, by a mean 1.6 to 1.9 eV a molecule (47% to 57% of the mean size). Their spread doesn't show this error, and how it's shared among the steps is unknown.", "That check is of clean faces. Among spectators only two values were checked, water's binding among O on Ru and CO's barrier to burning among O on Rh (with 0.44 of a layer, against the measured 0.5), and the mean absolute error was 0.18 eV (20% of the mean size) in rev-vdW-DF2, 0.33 (37%) in r²SCAN+rVV10, 0.18 (21%) in optB88-vdW and 0.27 (30%) in RPBE. These are too few for a pass.", "A lower arrangement may exist. A fragment that is no step's reactant has seldom had such a start.", "Of 161 random states and tops on covered faces, a search twice as long from another seed found one lower by over 0.1 eV for 29 (18%), by 1.12 eV at most, and only a higher one for 25. It found one for 1 of the 2 that had none.", "In 14 random cases with no spin in the narrower cells, VASP's r²SCAN+rVV10 gave the saddles' heights over their two ends within 0.008 eV of this program's on average (1.0% of their mean size), and 0.04 eV at worst."], "outcome": "The top is a saddle that was converged on DFT's forces, with a negative curvature along its mode. DFT relaxations from its two sides gave the structures before and after it. Those could stop at 0.05 eV/Å, so either may be a shelf and no true minimum. It's the highest point of a path of several stages, not all of which DFT followed. The reactants are still whole on both sides of this saddle, so it only changes how they're bound. A further search went on from there towards the products, and its top lies 0.13 eV lower in rev-vdW-DF2.", "top_above_the_free_molecule_eV": {"covered": {"rev-vdW-DF2": -3.13, "r²SCAN+rVV10": -3.72, "optB88-vdW": -3.14, "RPBE": 0.21, "range": "3.93 eV, 154% of their mean size (0.59 eV without RPBE)", "signs": "differ, but only by RPBE's"}, "clean": {"rev-vdW-DF2": -3.45, "r²SCAN+rVV10": -4.06, "optB88-vdW": -3.47, "RPBE": -0.37}}, "rise_of_the_top_from_the_clean_face_eV": {"rev-vdW-DF2": 0.33, "r²SCAN+rVV10": 0.33, "optB88-vdW": 0.34, "RPBE": 0.58, "range": "0.25 eV, 63% of their mean size (0.01 eV without RPBE)", "signs": "agree"}, "entrance": "PET-MAD pressed the molecule through the layer onto the slab and lifted it off in several ways, and DFT relaxed only the highest point of the lowest one or two, with the height of its centre held and springs that keep its bonds from stretching far, which can raise it. A point whose layer then moved by over 0.8 Å is passed over, so the easiest way in may be lower. It lay 5.0 Å from the slab, and at -0.25 eV against the free molecule in rev-vdW-DF2. So no clear barrier over the gas was seen, but the potential may hide one further in. The layer moved by up to 0.3 Å in that relaxation, so a point further in may lie higher.", "in_rev-vdW-DF2": {"apart": {}, "along_the_path": {"before": {"eV_against_the_top_on_the_structures_mesh": -0.4, "parting_Rh1–C12_Å": 2.12, "bonded": "Rh to 5 Rh; C to 1 Rh (×7)"}, "top": {"eV_against_the_top_on_the_structures_mesh": 0.0, "parting_Rh1–C12_Å": 2.31, "bonded": "Rh to 5 Rh; C to 1 Rh (×5); H to 1 Rh"}, "after": {"eV_against_the_top_on_the_structures_mesh": -0.15, "parting_Rh1–C12_Å": 2.73, "bonded": "Rh to 5 Rh; C to 1 Rh (×7)"}}, "at_the_top": {"bonds_to_the_slab_Å": {"Rh1–Rh(s)": [2.64, 2.67, 2.72, 2.74, 2.84], "C10–Rh(s)": [2.12], "C16–Rh(s)": [2.19], "C18–Rh(s)": [2.17], "C20–Rh(s)": [2.3], "C22–Rh(s)": [2.14], "H28–Rh(s)": [1.97]}, "own_bonds_Å": {"C2–C6": 1.52, "C6–C9": 1.51, "C9–C10": 1.45, "Rh1–C12": 2.31, "C10–C12": 1.46, "Rh1–C14": 2.17, "C12–C14": 1.44, "C9–C16": 1.44, "C14–C16": 1.47, "C18–C20": 1.44, "C20–C22": 1.45, "C22–C24": 1.53, "C24–C27": 1.54, "Rh1–C30": 2.23, "C18–C30": 1.47, "C27–C30": 1.52}, "bader_charge_e": -0.3, "bader_charges_e": {"Rh1": 0.18, "C2": 0.02, "C6": 0.03, "C9": -0.05, "C10": -0.1, "C12": -0.1, "C14": -0.08, "C16": -0.1, "C18": -0.08, "C20": -0.12, "C22": -0.1, "C24": 0.04, "C27": 0.01, "C30": -0.09}, "work_function_eV": {"the_layer_alone": 4.28, "with_it": 3.77}, "wavenumbers_cm-1": "41i 58 78 88 99 107 118 131 148 169 179 191 203 229 265 279 292 302 344 349 414 417 496 507 536 575 581 599 678 727 738 756 766 774 791 802 834 853 862 868 885 905 912 955 962 974 981 1003 1031 1038 1044 1061 1072 1082 1137 1159 1176 1181 1226 1227 1267 1273 1285 1296 1304 1326 1332 1352 1359 1363 1383 1397 1408 1414 1427 1437 2489 2770 2856 2884 2886 2897 2933 2945 2957 2959 2969 2995 3007 3053 3089 3100 3112", "to_the_nearest_spectators_Å": ["H17–H(l) 1.92", "H21–H(l) 1.98"], "structure_Å": "Rh1 0.00 0.00 0.88; C2 -5.30 -2.14 2.48; H3 -6.39 -2.22 2.60; H4 -5.02 -2.80 1.64; H5 -4.82 -2.51 3.40; C6 -4.92 -0.69 2.19; H7 -5.49 -0.34 1.30; H8 -5.28 -0.04 3.00; C9 -3.44 -0.41 2.04; C10 -2.89 0.94 2.09; H11 -3.51 1.80 2.36; C12 -1.48 0.82 2.45; H13 -0.92 1.66 2.87; C14 -1.17 -0.57 2.62; H15 -0.50 -0.95 3.39; C16 -2.37 -1.34 2.25; H17 -2.54 -2.33 2.66; C18 1.69 -2.29 1.35; H19 0.74 -2.82 1.27; C20 2.86 -3.12 1.42; H21 2.65 -4.21 1.34; C22 4.12 -2.67 1.96; H23 4.72 -3.46 2.44; C24 4.04 -1.41 2.81; H25 5.03 -0.92 2.89; H26 3.77 -1.73 3.83; C27 2.99 -0.37 2.34; H28 3.38 0.22 1.46; H29 2.90 0.42 3.11; C30 1.63 -0.98 2.03; H31 1.13 -1.11 3.00; Rh(s) -0.33 1.43 -1.43; Rh(s) 0.18 -1.24 -1.44; Rh(s) 2.04 0.54 -0.75; Rh(s) -2.50 1.02 0.01; Rh(s) -2.04 -1.63 0.10; Rh(s) 2.54 -2.12 -0.64; Rh(s) 5.02 -2.89 0.03; Rh(s) 4.50 -0.29 -0.09; H(l) -3.31 -3.99 2.06; H(l) 4.01 -5.34 2.25"}}, "notes": ["In rev-vdW-DF2 the minimum just before the top lies 0.30 eV below the lowest state that the reactant's own search found, so no energy or rate is taken from that state.", "On the clean face, the saddle's mode hardly changes the reacting Rh–C distance, so it's mainly another motion, such as a turn, a slide or an approach to the slab."], "run_times": ["a search for a fragment's layers with the learned potential PET-MAD (280 atoms): 9,642 s on 16 vCPUs (AMD EPYC).", "anneals by molecular dynamics, and relaxations with a learned potential, and not DFT (152 atoms): 129 s on one shared H100.", "relaxations with a learned potential, and not DFT (152 atoms): 2 s on one shared H100.", "rev-vdW-DF2 relaxation of a slab in our DFT code, 4 runs (152 atoms): 391 to 1,142 s each on 16 vCPUs (AMD EPYC).", "rev-vdW-DF2 single point on a slab in our DFT code, with a search for lower electronic states, 4 runs (152 to 183 atoms): 90 to 1,671 s each on 16 vCPUs (AMD EPYC, Intel Xeon).", "a search for a fragment's poses with the learned potential PET-MAD (151 atoms): 2,870 s on 16 vCPUs (Intel Xeon).", "a search for a step's saddles with the learned potential PET-MAD, 3 runs (151 to 183 atoms): 2,064 to 12,523 s each on 16 vCPUs (AMD EPYC, Intel Xeon).", "a search for a fragment's poses among spectators with the learned potential PET-MAD (183 atoms): 2,744 s on 16 vCPUs (AMD EPYC).", "rev-vdW-DF2 search for a saddle and its ends in our DFT code, with the learned potential PET-MAD choosing the steps, 3 runs (183 atoms): 1,565 to 11,110 s each on 16 vCPUs (Intel Xeon).", "r²SCAN+rVV10 single point on a slab in our DFT code, with a search for lower electronic states, 2 runs (152 to 183 atoms): 420 to 1,234 s each on 16 vCPUs (AMD EPYC, Intel Xeon).", "optB88-vdW single point on a slab in our DFT code, with a search for lower electronic states, 2 runs (152 to 183 atoms): 181 to 206 s each on 16 vCPUs (AMD EPYC, Intel Xeon).", "RPBE single point on a slab in our DFT code, with a search for lower electronic states, 2 runs (152 to 183 atoms): 104 to 137 s each on 16 vCPUs (AMD EPYC, Intel Xeon).", "rev-vdW-DF2 force constants of an adsorbate by finite differences in our DFT code, 6 runs (183 atoms): 1,837 to 2,972 s each on 16 vCPUs (AMD EPYC, Intel Xeon)."]}